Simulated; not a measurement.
{"property": "capture of carriers at a defect's level", "host": "monoclinic HfO₂", "formula": "HfO2", "space_group": "P2_1/c", "defect": "C on a site of O next to Mg on a site of Hf", "symbol": "C_O–Mg_Hf", "level": "(-1/-2)", "lies_on": "site 2 of O's 2 kinds (3 Hf at a mean 2.08 Å in the crystal)", "method": "Every value is calculated by DFT, and not measured, in our plane-wave PAW DFT code. Each is under its method's name: the screened hybrid HSE06; DD-r²SCAN, which is r²SCAN with a share of 1/ε∞ = 0.22 of unscreened exact exchange; the middle-range hybrid HISS; or plain r²SCAN, whose gap is too narrow. The cell has 144 sites, on r²SCAN's lattice, with one mean-value k-point and smooth cutoffs centred on 510 eV (HSE06 and HISS) and 540 eV (DD-r²SCAN and r²SCAN). Each charge's start came from a search of many sites, shapes and spins in r²SCAN and HSE06, on an earlier build. HSE06 relaxed those starts. To find two states that a downhill path joins, one charge's structure is then given the other charge and relaxed. Each method relaxed both states at those spins, and followed each along the line through the minima, with closed shells kept unpolarised. Lower electronic states were searched for at both minima's structures, and not at the other points. The points take a looser SCF tolerance than the default, which moved a test's energy by under 0.2 meV. Where the carrier leaves its orbital on the defect, the difference of the two curves is extended as a straight line. Levels have Kumagai and Oba's correction (Phys. Rev. B 89, 195205), and count from that method's own band edges. The ions beyond the cell are added, as a second vibration that a point charge displaces, to the relaxation energies, Huang–Rhys factors, light, barriers and cross-sections. Cross-sections follow Alkauskas, Yan and Van de Walle (Phys. Rev. B 90, 075202), on each method's anharmonic curves. All take HSE06's electron–phonon coupling with the bands within 26 meV of the edge, uncorrected for the cell's charge, and a point charge's Sommerfeld factor at HSE06's harmonic mean mass. That analysis is by our own code. There is no spin–orbit coupling, dispersion term, vibrational entropy or narrowing of the gap by vibrations.", "lab_check": {"result": "This kind missed most of the marks that were set before it was compared with measurements. Only its levels passed. The figures are HSE06's, mostly for Si, Ge and GaN, and no gate oxide or silicon nitride was checked.", "levels": "Passed in HSE06 and DD-r²SCAN, and missed in the other two. 55 of 57 were found, and missed by 0.13 eV on average (10% of the gap), and by up to 0.67. DD-r²SCAN's missed by 0.13, HISS's by 0.18 and r²SCAN's by 0.28. Differences within a host missed by 0.14 eV, which is 90% of their mean size, though those over 0.2 eV had the right sign in 93% of pairs. The only three in oxides (Ga₂O₃ and ZnO) were all about 0.4 eV too shallow (34 to 71% of their depth). HSE06's gaps of GaN and AlN are 8% too narrow, and the other hybrids' 5 to 16% too wide. Oxides' gaps may be further off.", "relaxation_energies": "Missed. 20 were too large by 0.17 eV on average (53% of the measured mean), as an offset and not a factor, and the other hybrids' were larger still. In GaN about 0.07 eV of that comes from how the measured ones are defined. Changes within a host were good to 28%, and those over 0.1 eV had the right sign in 96% of pairs. Ten phonon energies were 37% too low, largely as they leave out the ions beyond the cell.", "light": "Missed. All 16 energies were too low, by 0.45 eV on average (17%; DD-r²SCAN's missed by 12% and HISS's by 11%) and by up to 1.3 in ZnO, though changes over 0.2 eV within a host all had the right sign. Ten widths in GaN were within 11% on average, but their order was unreliable.", "cross_sections": "Missed badly. 30 of 44 got a value. The 16 that release under three times their relaxation energy were off by a median factor of 10, and by up to 10⁵. The other 14 were off by a median factor of about 6,000, and by up to 10¹⁰ or more, nearly all too low, as were all 7 at attractive centres.", "barriers": "Missed. The cross-sections' own had a value for only 11, which missed by 0.02 eV on average, or as much as their size. Of the 16 classical barriers on the curves, 8 were under 0.1 eV, and the rest were 0.12 to 2.3 eV. So a high barrier or a small cross-section here doesn't show that the real capture is slow."}, "known_error": "A random sample, of 69 levels of 25 defects, was repeated in HSE06 in a cell about twice as large, at one k-point. In gaps over 2 eV the levels moved by 0.3% of the gap on average, the relaxation energies by 1.5% of their mean and the barriers by 5% of theirs. In narrower gaps those were 1.3%, 7% and 27%, the last mostly in a few cases. Cross-sections typically moved under twofold, but at worst by over 10⁵ (in Ge). By the later, fuller set of those repeats, about one in nine distances between the minima, and one in seven Huang–Rhys factors, moved by 10% or more. Searching 26 crossings in all coordinates changed their barriers by about 20% of their mean, and lowered 5 by over 0.1 eV. In a small cell, VASP's HSE06 repeated 172 sums of the two relaxation energies to 0.3% of their mean in the wider gaps, and to 0.5% in the narrower. In one more it ended in another electronic state, and was 55% higher. A barrier that rests on an extended curve is rough. Searching 61 defects again, with three times the random moves, found a lower state at 7 of their 183 stable charges (4%).", "definitions": "Q is the mass-weighted distance along the straight line from the higher charge's minimum (x = 0) to the lower's (x = 1). A charge's relaxation energy is its energy at the other's structure above its own minimum. Its phonon energy is from the cell's curvature along Q about that minimum, and its Huang–Rhys factor counts the phonons in its relaxation. A barrier on the curves is the least classical energy at which the two states meet, with the carrier at its band's edge. Tunnelling or a crossing off the line can make a real activation energy far lower, and a repulsive centre's field adds to it. Marcus's is (released − λ)²/4λ, for the mean relaxation energy λ, where the two are within twofold. A capture is inverted if it releases more than the final charge's relaxation energy. Light's energies are vertical ones, between the level and that band's edge. They're given where they lie in the gap and both charges keep the carrier on the defect, and don't show that it glows. A width is at half height, for a Gaussian. It takes one vibration along the line for all those in the cell, and so is narrower than they would give wherever soft and stiff ones both take part. A cross-section is for direct capture by many phonons alone, into one final structure, and is the coefficient over √(3kT/m), with the density-of-states mass. It leaves out capture through excited or hydrogen-like states, other vibrations, Auger capture and light, so a real one can be far larger. The carrier is taken to be in its band, though many oxides trap holes by themselves. A host's atom between the sites, with an empty site beside it, has sometimes just swung aside by about 1 Å, with its bonds whole. A small v is a vacancy.", "notes_with_values_in_HSE06_unless_they_name_another_method": ["In this host HSE06 traps a hole with no defect, about 0.11 eV from its band's edge. So a defect binds one only by as much as its level is deeper than that.", "Some of these results are doubtful; see the notes after them."], "band_gap_eV": {"HSE06": 5.72, "DD-r²SCAN": 6.58, "HISS": 6.58, "r²SCAN": 4.59}, "level_above_valence_band_eV": {"HSE06": 3.45, "DD-r²SCAN": 3.98, "HISS": 4.13, "r²SCAN": 2.7}, "distance_between_the_minima_u½Å": {"HSE06": 2.63, "DD-r²SCAN": 2.67, "HISS": 2.67, "r²SCAN": 2.59}, "longest_move_of_an_atom_Å": {"HSE06": 0.17, "DD-r²SCAN": 0.17, "HISS": 0.17, "r²SCAN": 0.17}, "part_of_each_relaxation_energy_from_ions_beyond_the_cell_eV": 0.28, "states": [{"charge": -1, "net_spin_μB": 1, "structure_in_HSE06": "One Mg lies on a 7-fold site of Hf, with 6 O at 2.02 to 2.33 Å. One C lies between the sites, with 1 O at 1.44 Å and 3 Hf at 2.27 to 2.41 Å. A 3-fold site of O is empty, 2.30 Å from the Mg and 1.51 Å from the C. Those two atoms are 3.60 Å apart.", "relaxation_energy_eV": {"HSE06": 1.14, "DD-r²SCAN": 1.17, "HISS": 1.21, "r²SCAN": 1.08}, "phonon_energy_meV": {"HSE06": 32, "DD-r²SCAN": 33, "HISS": 33, "r²SCAN": 32}, "Huang_Rhys_factor": {"HSE06": 30.0, "DD-r²SCAN": 31.0, "HISS": 31.0, "r²SCAN": 28.0}}, {"charge": -2, "net_spin_μB": 0, "structure_in_HSE06": "One Mg lies on a 7-fold site of Hf, with 6 O at 2.02 to 2.31 Å. One C lies between the sites, with 1 O at 1.56 Å and 3 Hf at 2.15 to 2.31 Å. A 3-fold site of O is empty, 2.29 Å from the Mg and 1.35 Å from the C. Those two atoms are 3.42 Å apart.", "relaxation_energy_eV": {"HSE06": 1.11, "DD-r²SCAN": 1.15, "HISS": 1.18, "r²SCAN": 1.06}, "phonon_energy_meV": {"HSE06": 32, "DD-r²SCAN": 32, "HISS": 33, "r²SCAN": 32}, "Huang_Rhys_factor": {"HSE06": 29.0, "DD-r²SCAN": 30.0, "HISS": 31.0, "r²SCAN": 28.0}}], "electron_capture": {"reaction": "C_O–Mg_Hf(-1) + e⁻ → C_O–Mg_Hf(-2)", "centre": "repulsive", "energy_released_eV": {"HSE06": 2.27, "DD-r²SCAN": 2.6, "HISS": 2.45, "r²SCAN": 1.89}, "Marcus's_barrier_eV": {"HSE06": 0.29, "DD-r²SCAN": 0.45, "HISS": 0.33, "r²SCAN": 0.16}, "emitted_light_eV": {"HSE06": 1.16, "DD-r²SCAN": 1.45, "HISS": 1.27, "r²SCAN": 0.83}, "its_width_at_0_K_eV": {"HSE06": 0.52, "DD-r²SCAN": 0.52, "HISS": 0.53, "r²SCAN": 0.5}, "absorbed_light_that_frees_the_carrier_eV": {"HSE06": 3.4, "DD-r²SCAN": 3.77, "HISS": 3.66, "r²SCAN": 2.97}, "doubts_on_the_cross_section": "With the coupling at C_O–Mg_Hf(-1) instead, HSE06 gives 2.4e-22 cm².", "direct_multiphonon_cross_section_at_300_K_cm²": {"HSE06": 2.6e-21, "DD-r²SCAN": 5.7e-23, "HISS": 9.5e-22, "r²SCAN": 7.7e-20}, "its_range_among_the_hybrids_in_decades": 1.7, "in_HSE06": {"coupling_eV_per_u½Å": 0.0059, "coupling_taken_at": "C_O–Mg_Hf(-2)", "Sommerfeld_factor_at_300_K": 0.009, "coefficient_at_300_K_cm³_per_s": 2.4e-14, "cross_section_cm²": {"150 K": 1.4e-22, "450 K": 2e-20}, "its_activation_energy_near_300_K_eV": 0.13}}, "hole_capture": {"reaction": "C_O–Mg_Hf(-2) + h⁺ → C_O–Mg_Hf(-1)", "centre": "attractive", "energy_released_eV": {"HSE06": 3.45, "DD-r²SCAN": 3.98, "HISS": 4.13, "r²SCAN": 2.7}, "barrier_rests_on_an_extended_curve_in": "HSE06, DD-r²SCAN, HISS and r²SCAN", "Marcus's_barrier_eV": {"HSE06": 1.2, "DD-r²SCAN": 1.71, "HISS": 1.79, "r²SCAN": 0.62}, "emitted_light_eV": {"HSE06": 2.32, "DD-r²SCAN": 2.81, "HISS": 2.91, "r²SCAN": 1.61}, "its_width_at_0_K_eV": {"HSE06": 0.53, "DD-r²SCAN": 0.54, "HISS": 0.55, "r²SCAN": 0.51}, "absorbed_light_that_frees_the_carrier_eV": {"HSE06": 4.56, "DD-r²SCAN": 5.13, "HISS": 5.31, "r²SCAN": 3.75}, "doubts_on_the_cross_section": "In HSE06 the capture releases over three times its relaxation energy, where one vibration gives far too little, and other routes usually take over. The coupling along the line is very weak, as it is where symmetry forbids it, so other vibrations, or a band just past the edge, may carry the capture. An attractive centre often captures much faster through its hydrogen-like states.", "direct_multiphonon_cross_section_at_300_K_cm²": {"HSE06": "under 1e-24", "DD-r²SCAN": "under 1e-24", "HISS": "under 1e-24", "r²SCAN": 5.6e-22}, "in_HSE06": {"coupling_eV_per_u½Å": 0.0009, "coupling_taken_at": "C_O–Mg_Hf(-1)", "Sommerfeld_factor_at_300_K": 30.0}}, "agreement_between_methods": {"the_level_lies": {"in the gap's upper half": "HSE06, DD-r²SCAN, HISS and r²SCAN"}, "the_lower_barrier_on_the_curves_is": {"the electron's": "HSE06, DD-r²SCAN, HISS and r²SCAN"}, "the_electron's_capture_is": {"inverted": "HSE06, DD-r²SCAN, HISS and r²SCAN"}, "the_hole's_capture_is": {"inverted": "HSE06, DD-r²SCAN, HISS and r²SCAN"}, "range_of_λ_among_the_hybrids_as_percent_of_its_mean": 6}, "atoms_in_HSE06": {"orbital_that_takes_the_carrier": "By Löwdin's projections at x = 0.5 and one k-point, which can make like atoms differ, it has 54% on C1 (mostly p), 14% on Hf2 (mostly d) and 9% on Hf1 (mostly d), and 1% on the half of the atoms that is furthest from the defect.", "bonds_and_near_distances_that_change_most_Å_from_-1_to_-2": ["Hf1–C1 2.405 → 2.219", "Hf1–O10 2.189 → 2.356", "O1–C1 1.436 → 1.562", "Hf2–C1 2.270 → 2.148", "O11–Hf3 2.237 → 2.312", "Hf2–O1 2.223 → 2.155"], "columns": "atom | place at x = 0, in Å from the defect's middle | move to x = 1, in Å | moments at x = 0 and 1, in μB | Bader charges likewise", "nearest_atoms": ["Mg1 | -0.42 0.41 -1.86 | 0.00 0.00 0.02 | 0.00 0.00 | 1.76 1.76", "C1 | 0.09 -0.09 1.67 | 0.00 -0.01 -0.17 | 0.52 0.00 | -0.56 -1.05", "O1 | 0.04 -1.10 2.68 | 0.00 -0.03 -0.01 | 0.09 0.00 | -1.27 -1.23", "O2 | 1.29 1.33 -1.29 | 0.01 -0.01 0.01 | 0.00 0.00 | -1.41 -1.41", "O3 | -1.09 1.82 -3.18 | 0.00 0.00 0.00 | 0.00 0.00 | -1.44 -1.45", "O4 | 0.73 -1.22 -2.38 | 0.00 0.00 0.00 | 0.00 0.00 | -1.41 -1.41", "Hf1 | 2.03 0.78 0.54 | -0.09 -0.04 0.06 | 0.08 0.00 | 2.70 2.64", "Hf2 | -0.94 -1.94 0.87 | -0.01 0.07 0.03 | 0.13 0.00 | 2.65 2.58", "O5 | -1.81 -0.79 -0.68 | -0.06 0.01 -0.02 | 0.01 0.00 | -1.46 -1.46", "O6 | -1.61 -0.75 -3.40 | 0.00 0.00 -0.01 | 0.00 0.00 | -1.43 -1.43", "O7 | -1.52 1.94 -0.49 | 0.01 0.01 -0.01 | 0.00 0.00 | -1.41 -1.42", "O8 | -2.45 -0.76 1.90 | -0.08 -0.01 0.01 | 0.03 0.00 | -1.41 -1.41", "O9 | 0.94 2.40 1.15 | 0.03 0.08 -0.02 | 0.02 0.00 | -1.35 -1.35", "O10 | 3.64 1.86 -0.48 | 0.04 0.03 -0.03 | 0.01 0.00 | -1.41 -1.42", "O11 | -2.37 1.89 4.70 | 0.01 0.00 -0.01 | 0.00 0.00 | -1.41 -1.41"]}, "curves_in_HSE06": {"columns": "x | Q in u½Å | the cell's energy in eV above its own minimum, of C_O–Mg_Hf(-1) | of C_O–Mg_Hf(-2). Brackets mark a point that the curve leaves out, as one charge's electrons are changing their state there or before it, and a dash one that wasn't obtained.", "points": ["-1.68 | -4.42 | 2.612 | (5.497)", "-0.82 | -2.17 | 0.606 | 2.673", "-0.40 | -1.06 | 0.143 | 1.606", "0.00 | 0.00 | 0.000 | 0.828", "0.25 | 0.66 | 0.054 | 0.471", "0.50 | 1.32 | 0.215 | 0.212", "0.75 | 1.98 | 0.481 | 0.054", "1.00 | 2.63 | 0.852 | 0.000", "1.41 | 3.70 | (1.620) | 0.145", "1.82 | 4.80 | – | 0.608", "2.24 | 5.89 | – | 1.408", "2.67 | 7.02 | – | 2.607"]}, "host_crystal": {"primitive_cell_Å": ["5.1136 0.0000 -0.0068", "0.0000 5.1816 0.0000", "-0.8647 0.0000 5.2237"], "supercell_matrix": [[-1, 2, -1], [1, 2, 1], [2, -1, -1]], "nearest_image_Å": 12.4, "means_over_directions_in_r²SCAN": {"optical_permittivity": 4.55, "static_permittivity": 17.6, "mean_longitudinal_optical_phonon_meV": 83}, "masses_of_one_band_and_valley_in_HSE06": {"electron": {"density_of_states": 1.6, "harmonic_mean": 1.3}, "hole": {"density_of_states": 3.1, "harmonic_mean": 2.7}}}, "notes_on_the_results": {"notes_with_values_in_HSE06_unless_they_name_another_method": ["This C_O–Mg_Hf(-1) lies 0.26 eV above the lowest that was found at that charge, and so is metastable. The level between the two charges' lowest states is at 3.72 eV from the valence band's edge.", "In C_O–Mg_Hf(-1), C has left its site.", "C_O–Mg_Hf(-1) is never the lowest charge (a negative U), by at least 0.02 eV: 0 and -2 are equal at 3.73 eV from the valence band's edge.", "In C_O–Mg_Hf(-2), C has left its site."]}, "run_times": ["HSE06 relaxation and search for lower electronic states in our DFT code, 4 runs (144 atoms): 30 to 44 s each on one H100.", "HSE06 in our DFT code: both charges' relaxations, the points of both curves, and the searches for lower electronic states (144 atoms): 269 s on one H100.", "HSE06 relaxation of the perfect supercell, and band edges in the primitive cell, in our DFT code (144 atoms): 19 s on one H200.", "HSE06 electron–phonon couplings with the band edges in our DFT code (144 atoms): 177 s on one H100.", "DD-r²SCAN in our DFT code: both charges' relaxations, the points of both curves, and the searches for lower electronic states (144 atoms): 320 s on one H100.", "DD-r²SCAN relaxation of the perfect supercell, and band edges in the primitive cell, in our DFT code (144 atoms): 17 s on one H200.", "HISS in our DFT code: both charges' relaxations, the points of both curves, and the searches for lower electronic states (144 atoms): 329 s on one H100.", "HISS relaxation of the perfect supercell, and band edges in the primitive cell, in our DFT code (144 atoms): 49 s on one H200.", "r²SCAN in our DFT code: both charges' relaxations, the points of both curves, and the searches for lower electronic states (144 atoms): 1,682 s on 32 vCPUs (AMD EPYC 9755).", "r²SCAN relaxation of the perfect supercell, and band edges in the primitive cell, in our DFT code (144 atoms): 20 s on 32 vCPUs (AMD EPYC)."]}